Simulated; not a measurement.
{"formula": "CrMn6Ge6", "space_group": "P6/mmm", "property": "relaxed structure and formation energy", "method": {"name": "r²SCAN", "program": "dft", "known_error": "On magnetic metals in our tests, it missed measured formation enthalpies by 0.08 eV per atom and volumes by 2% on average. Its competing phases and elements may have used any of our builds. Put on one zero, their energies agreed within 0.13 meV per atom in nine of ten, but about one magnetic run in fifty ended in another state."}, "notes": ["A learned potential took the relaxation's first steps, and DFT finished it. No distortion of lower symmetry was looked for, except any that an order of spins or orbitals brings, so the crystal may be unstable against one.", "The hull is built from a list of measured and predicted phases of these elements, in the same method. Most of those were relaxed by a learned potential and then loosely by DFT, which in a few left the potential's cell as it was.", "In our tests the cohesive energies of 22 transition metals missed by 0.4 eV per atom on average, and a compound carries its elements' errors in proportion.", "The states at the Fermi level are averaged over about 0.1 eV.", "A label such as Ge1 counts that element's sites, in the structure's order.", "Our list of phases has no other structure of this formula, so none was compared.", "r²SCAN puts the magnetic metals Cr, Fe and Co too low in energy beside many of their compounds, so one that has been made can seem unstable, most of all where that element is among its competing phases. In our tests, the formation energies of CoSb, Co₂P, Zr₂Co, HfCo₂, FeGe, FeSi and Cr₃Si lay about 0.1 to 0.2 eV per atom above measured ones, but those of Pt's alloys with Cr or Fe (CrPt₃, FePt, FePt₃ and Fe₃Pt) lay about as far below.", "r²SCAN can give a metal moments that are too large, or that the real one lacks, and can choose the wrong order."], "values": {"formation_energy_eV_per_atom": -0.088, "energy_above_hull_meV_per_atom": 56, "cohesive_energy_eV_per_atom": 3.64, "band_gap_eV": 0.0, "states_at_fermi_level_per_eV_per_atom": 0.34, "unenhanced_sommerfeld_coefficient_mJ_per_K2_per_mol_of_atoms": 0.8, "density_g_per_cm3": 7.42, "volume_Å3_per_atom": 14.08, "magnetic_order": "ferrimagnetic", "kind_of_order_is_decided_in_this_method": true, "net_moment_μB_per_formula_unit": 9.84, "dimensions_of_bonding": 3, "is_polar": false, "nearest_neighbours_Å": {"Mn–Ge": 2.51, "Cr–Ge": 2.67}, "neighbours": {"Cr": "8 Ge (2 at 2.67 and 6 at 2.94 Å)", "Mn": "6 Ge (4 at 2.51 and 2 at 2.63 Å) and 4 Mn at 2.55 Å", "Ge1": "6 Mn at 2.51 Å, 3 Ge at 2.94 Å and 3 Cr at 2.94 Å", "Ge2": "6 Mn at 2.51 Å and 3 Ge at 2.94 Å", "Ge3": "6 Mn at 2.63 Å, 1 Cr at 2.67 Å and 1 Ge at 2.79 Å"}, "shortest_distances_of_other_pairs_Å": {"Cr–Mn": 3.26}, "lowest_mixture_of_other_formulas": [{"formula": "Mn5Ge3", "space_group": "P6_3/mcm", "share_of_atoms": 0.739, "formation_energy_eV_per_atom": -0.193, "structure_is_from": "the Materials Project"}, {"formula": "Ge", "share_of_atoms": 0.139}, {"formula": "Cr5Ge3", "space_group": "I4/mcm", "share_of_atoms": 0.123, "formation_energy_eV_per_atom": -0.012, "structure_is_from": "the Materials Project"}], "energy_above_that_mixture_meV_per_atom": 56}, "structure": {"cell": {"a": 5.096, "c": 8.136}, "sites": [["Cr", "1a", 0, 0, 0], ["Mn", "6i", 0.5, 0, 0.2501], ["Ge", "2c", "1/3", "2/3", 0], ["Ge", "2d", "1/3", "2/3", 0.5], ["Ge", "2e", 0, 0, 0.3283]], "relaxed_in": "r²SCAN", "before_relaxation": {"source": "a calculated one, made by putting other elements into a structure from the Materials Project or the Crystallography Open Database and relaxing it with the learned potential PET-OMat", "space_group": "P6/mmm", "cell": {"a": 5.095, "c": 8.085}, "sites": [["Cr", "1a", 0, 0, 0], ["Mn", "6i", 0.5, 0, 0.249], ["Ge", "2c", "1/3", "2/3", 0], ["Ge", "2d", "1/3", "2/3", 0.5], ["Ge", "2e", 0, 0, 0.3251]]}}, "notes_on_the_results": {"notes": ["The formation energy is relative to antiferromagnetic bcc Cr, antiferromagnetic δ-Mn (lower in r²SCAN than its usual form) and diamond Ge."]}, "run_times": {"relaxation_and_ground_state": ["The learned potential PET-OMat, first guess at the structure, which DFT may not use (13 atoms): 9 s on 4 vCPUs (AMD EPYC).", "r²SCAN single point, 11 runs (13 atoms, spin-polarised): from 11 s (75 k-points) to 28 s (245 k-points, light settings) on 4 vCPUs (AMD EPYC), summing to 3.8 min.", "r²SCAN single point, 18 runs (spin-polarised): from 9 s (13 atoms, 245 k-points, light settings) to 25 s (26 atoms, 120 k-points, light settings) on 16 vCPUs (AMD EPYC), summing to 4.3 min.", "r²SCAN relaxation, 4 runs (spin-polarised): from 14 s (13 atoms, 320 k-points, 6 steps) to 64 s (13 atoms, 320 k-points, 8 steps) on 16 vCPUs (AMD EPYC), summing to 2.2 min.", "r²SCAN single point with band energies (13 atoms, 600 k-points, bands at 125 k-points, spin-polarised): 25 s on 16 vCPUs (AMD EPYC).", "Together these used 2.1 vCPU-hours."]}}